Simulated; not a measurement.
{"formula": "Nb2AuC", "space_group": "R3m", "property": "orbital make-up of the electronic states", "method": {"name": "r²SCAN, with Löwdin's projections of the states", "program": "our DFT code", "known_error": "In our tests on 61 crystals, our DFT code and VASP agreed within 0.05 eV on a centre and 1 point on a share nine times in ten, but another choice of orbitals often changes a share by 10 to 60% of itself, and typically moves a centre by 0.1 eV, or by 0.3 for an early metal's d and 0.7 for a metal's p."}, "notes": ["Our DFT code projects the states on free atoms' orbitals, made orthogonal by Löwdin's method, and our own script averages over energy, so counts and shares are approximate.", "A shell's centre is the mean energy of the middle 80% of its filled states, over all its element's atoms, and its marks are the means around their 10% and 90% points. Its count includes its share of the bonds, so a formally empty shell has one too.", "Energies are from the Fermi level, and states are counted down to −12 eV, or −17 for Nb 4d and C 2p. A shell may have gaps between its marks, so its centre is a mean and needn't be a level. Weight in a distant band can pull a mark far out, and the centre too.", "Densities of states are of both spins, and are converged to about 5%, except beside narrow peaks and in dips. Those at the Fermi level are averaged over about 0.1 eV, so beside a steep edge they take in its tail.", "The rest of the states lies in shells that aren't named, such as most elements' outer s, or in no orbital, as between the atoms. Most metals' empty p shells aren't projected on, so their neighbours' counts and shares take in part of that weight.", "These states are calculated without spin–orbit coupling, which would split Au 5d."], "structure": {"cell": {"a": 3.151, "c": 20.882}, "sites": [["Nb", "3a", 0, 0, 0], ["Nb", "3a", 0, 0, 0.2187], ["Au", "3a", 0, 0, 0.4415], ["C", "3a", 0, 0, 0.6098]], "relaxed_in": "r²SCAN", "starting_structure": "a calculated one from the Alexandria database"}, "values": {"filled_shells": {"Nb 4d": {"electrons_per_atom": 4.1, "centre_eV": -3.18, "lower_mark_eV": -7.6, "upper_mark_eV": -0.5}, "Au 5d": {"electrons_per_atom": 9.6, "centre_eV": -4.75, "lower_mark_eV": -5.9, "upper_mark_eV": -3.1}, "C 2p": {"electrons_per_atom": 3.2, "centre_eV": -4.67, "lower_mark_eV": -6.2, "upper_mark_eV": -3.3}}, "states_at_the_fermi_level_per_eV_per_atom": 0.68, "mean_states_per_eV_per_atom_in_ranges_from_the_fermi_level": {"−1.5 to 0 eV": 0.6, "−0.3 to 0 eV": 0.63, "0 to 0.3 eV": 0.68, "0 to 1.5 eV": 0.57}, "shares_at_the_fermi_level_percent": {"Nb 4d": 74, "Au 5d": 8, "C 2p": 5, "the rest": 14}, "states_at_the_fermi_level_per_eV_per_atom_of_its_element": {"Nb 4d": 1.02, "Au 5d": 0.21, "C 2p": 0.13}}, "ground_state": {"method": "r²SCAN", "program": "our DFT code", "energy_above_hull_meV_per_atom": 28, "magnetic_order": "none"}, "notes_on_the_results": {"notes": ["Within 1.5 eV of the Fermi level the density of states, per eV and atom and averaged over about 0.1 eV, is highest (0.88) at −1.10 eV. It stays above half of that from −1.43 to −0.48 eV. Within 1.5 eV of the Fermi level it is lowest (0.25) at +0.70 eV.", "The remaining notes are on the crystal's structure and ground state.", "The crystal lies 28 meV per atom above another structure of this formula, one from our own calculations in space group P6_3/mmc."]}, "run_times": {"this_property": ["Our DFT code, r²SCAN single point with density of states (4 atoms, 13×13×13 k-mesh, 24×24×24 k-mesh for the density of states): 19 s on 16 vCPUs (AMD EPYC)."]}}